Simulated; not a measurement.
{"formula": "LaPt2Ga", "space_group": "P6_3/mmc", "property": "Bader charges", "method": {"name": "r²SCAN, with Bader's analysis of the density", "program": "our DFT code", "known_error": "In our tests on over 100 crystals, our DFT code's and VASP's mean charges of an element differed by 0.01 e in the median, and by about 0.3 e at most, in perchlorates, where our DFT code's match a calculation with all the electrons."}, "notes": ["A Bader charge is not an oxidation state: in a salt it's usually smaller, and in an alloy it also counts how the atoms share the space.", "Our own script averages the atoms' charges, and gives any maximum of the density on a bond between two like atoms of a non-metal or metalloid to those atoms.", "Electrons between the atoms, as in an electride, count as an atom's unless the density has a maximum there.", "The values leave out spin–orbit coupling."], "caution": "The crystal's structure or ground state is in some doubt; see the notes after the results.", "structure": {"cell": {"a": 4.394, "c": 9.935}, "sites": [["La", "2c", "1/3", "2/3", 0.25], ["Pt", "4f", "1/3", "2/3", 0.5661], ["Ga", "2a", 0, 0, 0]], "relaxed_in": "r²SCAN", "starting_structure": "a calculated one from the Alexandria database"}, "values": {"mean_charges_e": {"La": 1.65, "Pt": -1.1, "Ga": 0.54}, "mean_basin_volumes_Å3": {"La": 21.2, "Pt": 23.5, "Ga": 14.8}}, "ground_state": {"method": "r²SCAN", "program": "our DFT code", "energy_above_hull_meV_per_atom": 47, "magnetic_order": "none"}, "notes_on_the_results": {"notes": ["The remaining notes are on the crystal's structure and ground state.", "The crystal lies 47 meV per atom above another structure of this formula, one from Alexandria in space group Pnma."]}, "run_times": {"this_property": ["Our DFT code, r²SCAN single point with Bader charges (8 atoms, 605 k-points): 25 s on 4 vCPUs (Intel Xeon)."]}}